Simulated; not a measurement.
{"material": "amorphous SiO₂/largely crystalline HfO₂ with an oxide layer of 50% V and 50% W", "family": "dipole layers between amorphous silica and largely crystalline hafnia", "design": {"dopant": "V", "codopant": "W", "share": 50}, "added_cations_1e14_per_cm2": {"V": 3.63, "W": 3.63}, "method": "Learned potentials made this structure. NEP89 quenched the two films, and PET-MAD relaxed them, and then, with every mass set to 25 u, melted the middle of the stack at 5000 K, held it at 3200 K for 4.5 ps, cooled it to 1400 K in 9 ps and then to 100 K, and relaxed it. r²SCAN in our DFT code at 500 eV (PAW, Γ point, dipole correction) then relaxed it for up to 12 steps, towards 0.12 eV/Å. Atoms tagged 0 stayed where the potentials put them, and those tagged 2 moved as one body. The undoped stacks' and crystalline oxides' values were calculated beforehand in our DFT code, with the same PAW files. A threshold shift is the vacuum step of a blank, which is the same stack with a layer of HfO₂, less this stack's. Each film's order is measured by the strongest Bragg peak of its outermost 12 cations, which is 1 in a perfect crystal. With only that many atoms, even a glass has a sizeable peak by chance. They are mostly atoms that are held during the melt, so either film can be less ordered nearer the layer. A cell counts only if a chain of bonds to oxygen joins the silica to the hafnia. By our own rule, a bond is within 1.25 times the sum of two covalent radii, or 3.1 Å for Ag, Cd, Hg, Tl, Pb, Bi and Po. This test wasn't applied to the blank's cells, or to those of the check against measurements.", "check_against_measurements": {"summary": "This method missed its check against measured shifts twice. At first, against the stack with no layer, only three of La, Al, Y, Mg and Sc had the right sign, where four were asked. The blank was brought in after that, and Ti, Ta, Sr and three lanthanides were tried, the last with Y standing in for them in the melt. Differences between layers were then 0.32 V off (root mean square), where 0.25 was allowed and predicting no change gives 0.44. Against the blank, ten of the 11 shifts were too negative, and two of the three measured as positive weren't reproduced. The most negative shift was about twice the largest reported for it, and for the four new elements with negative measured shifts, differences were no better than predicting none. So the check supports a large change's direction, and not its size. Most measured doses are unknown, and two values are inferred from abstracts. The other elements, and the gap, thickness and energy, are unchecked.", "properties": {"threshold shift": {"bar": "missed, with differences between layers 0.32 V off, where 0.25 was allowed and predicting no change gives 0.44, and two of three measured positive shifts not reproduced", "least_change_taken_as_resolved": "0.75 V"}}}, "limits": "There is no silicon channel, gate metal or fixed charge, and the layer was put at the interface by hand. The potentials have no explicit long-range electrostatics. PET-MAD's energies favour large dipoles more than r²SCAN's do, so it probably exaggerates differences between layers. The slab's free faces can set its gap. The melt's height is fixed by an assumed volume for each oxide, which the added thickness mostly repeats.", "zero_of_the_shifts": "The blank only adds HfO₂ to HfO₂, which should shift nothing, yet its vacuum step lies 0.26 ± 0.05 V from that of the stack with no layer, for an unknown cause. So the zero of these shifts is unsure by about that much, and those from the blank were mostly more negative than the measured ones. This layer's mean shift is negative from the blank and positive from the stack with no layer, so the calculation doesn't show which way it moves a threshold.", "cells": 107, "threshold_shift_V": {"mean": -0.227, "standard_error": 0.069}, "added_thickness_angstrom": {"mean": 4.048, "standard_error": 0.027}, "energy_per_cation_from_crystalline_oxide_eV": {"mean": -0.025, "standard_error": 0.036}, "single_cells_shifts_V": [0.2, -1.09, -0.83, 0.01, -0.9, 0.56, 0.19, -0.83, 0.01, -0.33, -1.01, -0.24, 0.07, 0.34, -0.5, -0.9, 1.4, 0.47, 0.63, -0.9, 0.25, -0.52, -0.41, 0.27, -0.78, -0.91, 0.44, 1.6, -0.16, -0.03, -0.19, -0.23, -0.22, -0.34, 1.52, 0.56, 0.61, 0.47, 1.33, -2.07, -0.37, -0.49, -0.36, 0.3, -0.06, -1.05, -0.03, 0.39, -1.2, 0.28, -0.44, -0.01, -1.23, -0.14, -1.52, -0.66, 0.18, -0.1, 0.28, -1.04, 0.79, -0.61, -0.63, -0.8, -0.28, -0.28, 0.06, -0.25, 0.57, 1.39, -0.04, -1.16, -0.06, -0.53, -0.18, -1.12, -0.74, 0.04, 0.99, 0.77, 0.58, -1.77, -0.2, -0.27, -0.19, 0.34, -1.25, -1.22, -1.25, -0.27, -0.5, -0.56, -0.02, -1.35, -0.14, -0.48, 0.15, 0.05, -0.86, -0.78, -0.08, -1.55, -0.34, -0.59, -0.84, 0.17, 0.7], "report": "Means over 107 cells, each ± its standard error. Learned potentials melted, quenched and relaxed them, and r²SCAN relaxed their middles further.\nLeft out: 16 because no chain of bonds joined the silica to the hafnia; 5 because the gap was under 0.2 eV.\nThreshold shift from the blank: −0.23 ± 0.07 V. Single cells scatter by 0.71 V, with quartiles of −0.76, −0.22 and +0.19 V.\nThat is a dipole of −0.08 ± 0.03 D for each added cation, counted positive where the hafnia's side is positive.\nFrom the stack with no layer, the shift would be +0.03 ± 0.07 V. The check against measurements didn't settle which zero is better. The two zeros give opposite signs here.\nFormal ionic charges on the same atoms, with no electronic screening, would give −0.85 ± 0.44 V from the blank.\nNo measured shift was compared for V.\nNo measured shift was compared for W.\nV: effective coordination number 3.8, with V–O bonds of 1.72 Å. Of its oxygens, 18% also bind Si and 50% Hf. Its depths have a standard deviation of 2.1 Å.\nW: effective coordination number 4.4, with W–O bonds of 1.83 Å. Of its oxygens, 12% also bind Si and 55% Hf. Its depths have a standard deviation of 1.8 Å.\nAgainst the stack with no layer, Si–O–Si bridges change by +1.1 ± 0.2 a cell, and oxygens on just one Si by −2.1 ± 0.3. Against the blank, whose HfO₂ itself opens about two bridges, they change by +3.1 ± 0.2 and −6.2 ± 0.3.\nIn 26 of the 107 cells in the mean, cutting 3 bonds or fewer would part the two films. The other 81 have a mean shift of −0.27 ± 0.08 V.\nThe outermost cations' strongest Bragg peak has a median of 1.00 in the hafnia and 0.59 in the silica.\nThickness added to the stack with no layer: +4.05 ± 0.03 Å. The melt was held 3.76 Å taller, by an assumed 51.9 Å³ for each added cation with its oxygen, so this thickness mostly repeats an input.\nGap of the whole slab: no value, since fewer than two cells had a result in HSE06. r²SCAN's mean is 1.98 eV, against 4.02 in the blank.\nIn r²SCAN the highest filled state lies 95% on O, with 44% in the two unmelted outer layers. In r²SCAN the lowest empty state lies 66% on V, 26% on O, 5% on W, with 0% in the two unmelted outer layers. A state's shares are as our DFT code divides it among the atoms, and another division would give other shares.\nEnergy to take in a cation from V₂O₅ (space group 59, relaxed in r²SCAN in VASP) and WO₃ (space group 14, relaxed in r²SCAN in VASP): −0.03 ± 0.04 eV. It includes what the fast quench leaves in the glass.\nr²SCAN's root mean square force on the melted atoms was 0.19 eV/Å before it relaxed them. The largest force left in a cell has a median of 0.10 eV/Å, and is at most 1.37.", "run_times": ["melt and quench of 2 cells with the learned potential PET-MAD, 64 runs (174 atoms): 2,150 to 5,982 s each on 4 vCPUs (AMD EPYC, Intel Xeon).", "r²SCAN relaxation in our DFT code, 128 runs (174 atoms): 134 to 1,128 s each on 16 vCPUs (AMD EPYC, Intel Xeon).", "HSE06 single point in our DFT code (174 atoms): 727 s on 16 vCPUs (AMD EPYC)."]}